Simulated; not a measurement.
{"formula": "AgZnFeF6", "space_group": "P-31c", "property": "refractive index and optical absorption", "method": {"name": "r²SCAN+U by independent particles, moved to HSE06's gap, without excitons, local fields, phonons or spin–orbit coupling", "program": "dft", "known_error": "We have no test on magnets, and in our tests on 54 other crystals with direct gaps over 1.2 eV, it missed the refractive index measured below the gap by 3% on average."}, "notes": ["In a magnet one shift for all transitions is crude, and those within an ion's own shell, which colour many such crystals, are missing.", "The onsets share the error of HSE06's gap. In our tests on 44 magnetic insulators of 3d metals, HSE06 missed the measured gap, mostly an edge of absorption, by 0.7 eV on average, and was usually too wide.", "The remaining notes are on the crystal's structure and ground state.", "In our tests on five chlorides and bromides, the gap in r²SCAN with a U was up to 1.5 eV too narrow. We have tested no fluoride, whose gap may be several eV too narrow.", "r²SCAN+U can choose the wrong magnetic order, or give one to a crystal that really has none."], "caution": "Some of these results are doubtful; see the notes after them.", "values": {"refractive_index_at_long_wavelengths": 1.59, "electronic_permittivity": 2.52, "refractive_index_at_589_nm": 1.62, "refractive_index_at_589_nm_by_polarisation": {"across c": 1.63, "along c": 1.62}, "birefringence_at_long_wavelengths": 0.014, "birefringence_at_589_nm": 0.009, "abbe_number": 17, "onset_of_direct_absorption_at_1_per_μm_eV": 3.33, "onset_above_band_gap_eV": 0.01, "onset_of_direct_absorption_at_10_per_μm_eV": 3.39, "direct_absorption_at_589_nm_per_μm": 0, "efficiency_of_an_ideal_solar_cell_0.5_μm_thick_by_direct_absorption_percent": 1.5}, "structure": {"cell": {"a": 5.319, "c": 10.102}, "sites": [["Ag", "2b", 0, 0, 0], ["Zn", "2c", "1/3", "2/3", 0.25], ["Fe", "2d", "2/3", "1/3", 0.25], ["F", "12i", 0.0119, 0.3786, 0.6441]], "relaxed_in": "r²SCAN+U (U = 2.5 eV on Fe)", "starting_structure": "a calculated one from the Alexandria database"}, "ground_state": {"method": "r²SCAN+U", "program": "dft", "energy_above_hull_meV_per_atom": 31, "magnetic_order": "antiferromagnetic"}, "notes_on_the_results": {"notes": ["Every transition is moved up by 1.42 eV, which makes the least direct gap 3.33 eV, as in HSE06. That is also its band gap, to within 0.02 eV.", "The transition across r²SCAN+U's least direct gap is weak: its Kane energy 2|p|²/m is 0.03 eV, as a mean over polarisations (0.02 across c and 0.05 along c). Several states lie at each end, and the Kane energy is summed over those at one end. No transition at that point up to 3.0 eV higher has a mean Kane energy of 1 eV. But absorption is strong just above that gap, so the transition across the least direct gap doesn't describe the edge.", "The polarisations' onsets lie close together: their spread, from where one reaches 1 per μm to where all do, is 0.01 eV.", "Up to 10 eV, the mean ε₂, smoothed, has 6 peaks, of which the lowest in energy and the most prominent are 1.6 at 3.5 eV, 1.1 at 4.5 eV, 1.0 at 6.6 eV and 2.5 at 8.4 eV.", "The order of its spins splits polarisations that the given structure makes alike, so the spread of the onsets is unsure, and the birefringence may owe something to that order."]}, "run_times": {"this_property": ["HSE06 single point with band energies (36 atoms, 16 k-points, bands at 7 k-points, spin-polarised): 67 s on 32 vCPUs (AMD EPYC).", "r²SCAN+U single point with independent-particle optics, 2 runs (36 atoms, 96 k-points, spin-polarised): 83 s (1 k-point for the optics, 71 empty bands) and 94 min (127 empty bands) on 16 vCPUs (AMD EPYC).", "Together these used 26 vCPU-hours."]}}